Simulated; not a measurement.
{"formula": "MgHfO3", "space_group": "Cmcm", "property": "band gap", "method": {"name": "HSE06, without phonons or spin–orbit coupling, but for the values that name the coupling", "program": "dft", "known_error": "In our tests on crystals other than halides to which it gave 4 to 6 eV, HSE06 missed 14 measured band gaps by 0.4 eV on average, nearly always too narrow, and 28 edges of absorption by as much, either way."}, "notes": ["The change that spin–orbit coupling makes to the gap is from HSE06 made self-consistent with it."], "caution": "The crystal's structure or ground state is in some doubt; see the notes after the results.", "structure": {"cell": {"a": 7.812, "b": 7.741, "c": 7.769}, "sites": [["Mg", "4c", 0, 0.0193, 0.25], ["Mg", "4c", 0, 0.4533, 0.25], ["Hf", "8d", 0.25, 0.25, 0], ["O", "8e", 0.3366, 0, 0], ["O", "8f", 0, 0.1694, 0.569], ["O", "8g", 0.1671, 0.2296, 0.25]], "relaxed_in": "r²SCAN", "starting_structure": "a guess, made by putting other elements into another crystal's structure, and relaxing or resizing it with learned potentials"}, "values": {"band_gap_eV": 4.59, "gap_type": "direct", "valence_top_at": "Γ", "conduction_bottom_at": "Γ", "least_direct_gap_eV": 4.59, "band_gap_with_spin_orbit_eV": 4.58, "least_direct_gap_with_spin_orbit_eV": 4.58}, "ground_state": {"method": "r²SCAN", "program": "dft", "energy_above_hull_meV_per_atom": 201, "band_gap_eV": 3.73, "band_gap_with_spin_orbit_eV": 3.73, "magnetic_order": "none"}, "notes_on_the_results": {"notes": ["The remaining notes are on the crystal's structure and ground state.", "Another structure of this formula, one from Alexandria in space group R3c, lies 169 meV per atom below the crystal."]}, "run_times": {"this_property": ["HSE06 single point, 2 runs (20 atoms): 16 s (32 k-points) and 16 s (3×3×3 k-mesh) on 16 vCPUs (AMD EPYC).", "HSE06+SOC single point (20 atoms, 3×3×3 k-mesh): 92 s on 16 vCPUs (AMD EPYC).", "Together these used 33 vCPU-minutes."]}}